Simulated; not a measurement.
{"formula": "ZrFe4Zn8", "space_group": "I4/mmm", "property": "Bader charges", "method": {"name": "r²SCAN, with Bader's analysis of the density", "program": "our DFT code", "known_error": "In our tests on over 100 crystals, our DFT code's and VASP's mean charges of an element differed by 0.01 e in the median, and by about 0.3 e at most, in perchlorates, where our DFT code's match a calculation with all the electrons."}, "notes": ["Sites are numbered by element in the order of the structure's list, and are given only where an element's atoms differ by 0.05 e or more.", "A Bader charge is not an oxidation state: in a salt it's usually smaller, and in an alloy it also counts how the atoms share the space.", "Our own script averages the atoms' charges, and gives any maximum of the density on a bond between two like atoms of a non-metal or metalloid to those atoms.", "Electrons between the atoms, as in an electride, count as an atom's unless the density has a maximum there.", "The remaining notes are on the crystal's structure and ground state.", "r²SCAN puts the magnetic metals Cr, Fe and Co too low in energy beside many of their compounds, so one that has been made can seem unstable, most of all where that element is among its competing phases.", "r²SCAN can give a metal moments that are too large, or that the real one lacks, and can choose the wrong order."], "structure": {"cell": {"a": 8.56, "c": 5.004}, "sites": [["Zr", "2a", 0, 0, 0], ["Fe", "8f", 0.25, 0.25, 0.25], ["Zn", "8i", 0.3404, 0, 0], ["Zn", "8j", 0.2815, 0.5, 0]], "relaxed_in": "r²SCAN", "starting_structure": "a calculated one from the Alexandria database"}, "values": {"mean_charges_e": {"Zr": 1.54, "Fe": -0.07, "Zn": -0.16}, "charges_of_unlike_sites_e": {"Zn1": -0.09, "Zn2": -0.22}, "mean_basin_volumes_Å3": {"Zr": 15.7, "Fe": 13.0, "Zn": 14.4}}, "ground_state": {"method": "r²SCAN", "program": "our DFT code", "energy_above_hull_meV_per_atom": 97, "magnetic_order": "antiferromagnetic"}, "run_times": {"this_property": ["Our DFT code, r²SCAN single point with Bader charges (13 atoms, 500 k-points, spin-polarised): 1.8 min on 16 vCPUs (Intel Xeon)."]}}